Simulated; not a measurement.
{"formula": "Cs2RbTlI4", "space_group": "P2/m", "property": "effective masses", "method": {"name": "r²SCAN+rVV10 without spin–orbit coupling or phonons, as the bare bands' conductivity masses, averaged over each edge's carriers at 300 K", "program": "The DFT code and BoltzTraP2 26.3.1"}, "notes": ["A carrier's mass is the harmonic mean over directions.", "The distance to the next band is the least at one k-point, among the states within 0.1 eV of the edge.", "Spin–orbit coupling on its heavy atoms can change the masses markedly.", "Coordinates of k are in the reciprocal axes of the conventional cell.", "The remaining notes are on the crystal's structure and ground state.", "Without spin–orbit coupling, the gap in r²SCAN+rVV10 of a halide of Tl or Pb is typically about 10% too narrow.", "With spin–orbit coupling a gap in r²SCAN+rVV10 is usually too narrow, so it needn't be nearer the real one than the gap without."], "caution": "Some of these results are doubtful; see the notes after them.", "values": {"electron_mass_mₑ": 0.61, "electron_masses_by_direction_mₑ": {"along b": 0.32, "at 11° from [101]": 0.67, "at 11° from [10−1]": 3.3}, "electron_density_of_states_mass_mₑ": 0.88, "effective_density_of_conduction_states_at_300_K_per_cm3": 2.1e+19, "conduction_bottom_at": "zone-boundary point k = (0, 0, 0.5)", "distance_to_the_next_conduction_band_eV": 0.59, "hole_mass_mₑ": 3.0, "hole_masses_by_direction_mₑ": {"along a": 2.4, "along b": 2.8, "normal to the ab plane": 4.5}, "hole_density_of_states_mass_mₑ": 4.9, "effective_density_of_valence_states_at_300_K_per_cm3": 2.7e+20, "valence_top_at": "zone-boundary point k = (0, 0.5, 0.5)", "distance_to_the_next_valence_band_eV": 0.43}, "structure": {"cell": {"a": 9.034, "b": 5.214, "c": 9.09, "beta": 109.3}, "sites": [["Cs", "1a", 0, 0, 0], ["Cs", "1e", 0.5, 0.5, 0], ["Rb", "1f", 0, 0.5, 0.5], ["Tl", "1g", 0.5, 0, 0.5], ["I", "2m", 0.2495, 0, 0.7301], ["I", "2n", 0.2633, 0.5, 0.2732]], "relaxed_in": "r²SCAN+rVV10", "starting_structure": "a calculated one from the Alexandria database"}, "ground_state": {"method": "r²SCAN+rVV10", "program": "dft", "energy_above_hull_meV_per_atom": 34, "magnetic_order": "none"}, "notes_on_the_results": {"on_the_method": {"known_error": "We have no test on bands as narrow as its holes', whose masses depend strongly on the functional, and whose real carriers often hop as small polarons."}}, "run_times": {"this_property": ["r²SCAN+rVV10 single point with band energies, 6 runs (8 atoms, 32 k-points): from 7 s (bands at 40 k-points) to 19 s (bands at 275 k-points) on 16 vCPUs, summing to 74 s.", "BoltzTraP2, band interpolation and Boltzmann transport (8 atoms, 5 bands, 762 irreducible k-points): 19 s on 4 vCPUs (Intel Xeon).", "Together these used 21 vCPU-minutes."]}}